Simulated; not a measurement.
{"formula": "OsO2", "space_group": "Pa-3", "property": "band gap", "method": {"name": "HSE06, without phonons or spin–orbit coupling, but for the values that name the coupling", "program": "dft", "known_error": "In our tests HSE06 closed several narrow gaps, of up to 0.3 eV, and an optical one of 0.75 eV. A zero can also be false where the real crystal has a lower symmetry."}, "notes": ["The calculation keeps the crystal's symmetry, so it could miss a gap that needs orbitals or charges to order, or atoms to pair.", "The change that spin–orbit coupling makes to the gap is from HSE06 made self-consistent with it.", "A gap that the coupling opens usually lies between inverted bands.", "In our tests on eight semiconductors of Ru or Ir, HSE06's gaps were 0.3 eV wider than measured on average, and r²SCAN's were the nearer in six.", "Coordinates of k are in the reciprocal axes of the conventional cell.", "The remaining notes are on the crystal's structure and ground state.", "A real form can lie above another if it is made at high pressure or temperature. DFT can also misrank two forms, as r²SCAN puts rutile above anatase, and hcp Co above bcc."], "caution": "The crystal's structure or ground state is in some doubt; see the notes after the results.", "values": {"band_gap_eV": 0.0, "band_gap_with_spin_orbit_eV": 0.31, "gap_type_with_spin_orbit": "indirect", "valence_top_with_spin_orbit_at": "near k = (0.49, 0.34, 0)", "conduction_bottom_with_spin_orbit_at": "Γ", "least_direct_gap_with_spin_orbit_eV": 0.37}, "structure": {"cell": {"a": 4.879}, "sites": [["Os", "4a", 0, 0, 0], ["O", "8c", 0.3491, 0.3491, 0.3491]], "relaxed_in": "r²SCAN", "starting_structure": "a calculated one from the Materials Project"}, "ground_state": {"method": "r²SCAN", "program": "dft", "energy_above_hull_meV_per_atom": 76, "band_gap_eV": 0.0, "band_gap_with_spin_orbit_eV": 0.0, "magnetic_order": "none"}, "notes_on_the_results": {"notes": ["The remaining notes are on the crystal's structure and ground state.", "The crystal lies 76 meV per atom above another structure of this formula, a measured one (COD 9007542) in space group P4_2/mnm."]}, "run_times": {"this_property": ["HSE06 single point with band energies (12 atoms, 128 k-points, bands at 2 k-points): 35 s on 16 vCPUs (AMD EPYC).", "HSE06 single point (12 atoms, 128 k-points): 17 s on 16 vCPUs (AMD EPYC).", "r²SCAN+SOC single point with band energies (12 atoms, 250 k-points, with a search for the band edges over many further k-points): 7 s on 16 vCPUs (AMD EPYC).", "HSE06+SOC single point with band energies, 5 runs (12 atoms, 128 k-points): from 3.2 min (bands at 2 k-points) to 5.5 min (bands at 10 k-points) on 16 vCPUs (AMD EPYC), summing to 21 min.", "Together these used 5.8 vCPU-hours."]}}